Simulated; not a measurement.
{"formula": "CaIr3P2", "space_group": "C2/m", "property": "electric field gradients and quadrupole couplings", "method": {"name": "r²SCAN", "program": "dft", "known_error": "These runs use's own PAW data, which differ from the ground state's."}, "notes": ["The gradients are for atoms at rest. Vzz is the tensor's principal value of largest size. A coupling is the size of eQVzz/h, for the isotope's tabulated quadrupole moment Q (Stone, IAEA, INDC(NDS)-0833, 2021). A site's number counts its element's sites in the structure's order.", "Spin–orbit coupling is left out, which can move the gradients at and beside Ir. In our tests it moved some heavy elements' by next to nothing, and Bi's in Bi₂Se₃ by over half."], "values": {"sites": {"Ca1": {"Vzz_1e21_V_per_m2": -3.95, "asymmetry": 0.29, "isotope": "43Ca", "quadrupole_coupling_size_MHz": 3.9, "highest_NQR_line_MHz": 0.828}, "Ca2": {"Vzz_1e21_V_per_m2": -2.21, "asymmetry": 0.21, "isotope": "43Ca", "quadrupole_coupling_size_MHz": 2.18, "highest_NQR_line_MHz": 0.465}, "Ir1": {"Vzz_1e21_V_per_m2": 10.2, "asymmetry": 0.57, "Vzz_axis": "towards a neighbouring P", "isotope": "191Ir", "quadrupole_coupling_size_MHz": 202, "highest_NQR_line_MHz": 106}, "Ir2": {"Vzz_1e21_V_per_m2": 6.33, "asymmetry": 0.08, "Vzz_axis": "at 59° to its shortest bond (to P)", "isotope": "191Ir", "quadrupole_coupling_size_MHz": 125, "highest_NQR_line_MHz": 62.5}, "Ir3": {"Vzz_1e21_V_per_m2": -7.15, "asymmetry": 0.58, "Vzz_axis": "towards a neighbouring P", "isotope": "191Ir", "quadrupole_coupling_size_MHz": 141, "highest_NQR_line_MHz": 74.3}, "Ir4": {"Vzz_1e21_V_per_m2": -15.9, "asymmetry": 0.31, "Vzz_axis": "at 84° to its shortest bond (to P)", "isotope": "191Ir", "quadrupole_coupling_size_MHz": 314, "highest_NQR_line_MHz": 159}, "Ir5": {"Vzz_1e21_V_per_m2": -11.4, "asymmetry": 0.74, "Vzz_axis": "along c (towards a neighbouring P)", "isotope": "191Ir", "quadrupole_coupling_size_MHz": 226, "highest_NQR_line_MHz": 123}, "P1": {"Vzz_1e21_V_per_m2": -3.49, "asymmetry": 0.78}, "P2": {"Vzz_1e21_V_per_m2": 4.47, "asymmetry": 0.29}, "P3": {"Vzz_1e21_V_per_m2": 4.89, "asymmetry": 0.1}}}, "structure": {"cell": {"a": 15.644, "b": 3.884, "c": 9.717, "beta": 107.16}, "sites": [["Ca", "2a", 0, 0, 0], ["Ca", "4i", 0.1563, 0, 0.6931], ["Ir", "2d", 0, 0.5, 0.5], ["Ir", "4i", 0.0355, 0, 0.314], ["Ir", "4i", 0.222, 0, 0.3988], ["Ir", "4i", 0.3221, 0, 0.049], ["Ir", "4i", 0.3674, 0, 0.7899], ["P", "4i", 0.2, 0, 0.138], ["P", "4i", 0.3635, 0, 0.5495], ["P", "4i", 0.4581, 0, 0.2206]], "relaxed_in": "r²SCAN", "starting_structure": "a calculated one from the Alexandria database"}, "ground_state": {"method": "r²SCAN", "program": "dft", "energy_above_hull_meV_per_atom": 46, "magnetic_order": "none"}, "notes_on_the_results": {"notes": ["By Löwdin's projections in the DFT code, Ir1's d orbitals hold 8.07 electrons, and dxy + dx²−y² − (dxz + dyz)/2 − dz² is −0.04, with z along the axis of Vzz; Ir4's d orbitals hold 8.13 electrons, and dxy + dx²−y² − (dxz + dyz)/2 − dz² is +0.14, with z along the axis of Vzz; Ir5's d orbitals hold 8.06 electrons, and dxy + dx²−y² − (dxz + dyz)/2 − dz² is +0.08, with z along the axis of Vzz. These counts move charge from anions to cations, so they compare only between sites with like neighbours, and to about 0.03 electron. A positive imbalance makes Vzz more positive, but uneven p orbitals, which aren't counted, often outweigh it.", "The gradient at Ir1, Ir2, Ir3, Ir4 and Ir5 is less sure than the known error says.", "At Ca1, Ca2, P1, P2 and P3, a coarser mesh of k-points may change the gradient by up to a quarter, or by 0.04 × 10²¹ V/m² where it is small."]}, "run_times": {"this_property": ["r²SCAN single point with electric field gradients (18 atoms, 768 k-points): 53 s on 16 vCPUs (Intel Xeon).", "r²SCAN single point with electric field gradients on a coarser k-mesh as a check (18 atoms, 375 k-points): 2.4 min on 4 vCPUs (Intel Xeon).", "r²SCAN single point (18 atoms, 375 k-points): 22 s on 16 vCPUs (AMD EPYC).", "Together these used 30 vCPU-minutes."]}}